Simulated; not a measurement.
{"formula": "MnPO4", "space_group": "C2/c", "property": "electric field gradients and quadrupole couplings", "method": {"name": "r²SCAN+U (U = 1.7 eV on Mn)", "program": "dft", "known_error": "In our tests on 74 crystals, none a known magnet or with a U, 83 quadrupole couplings lay typically 10% from the measured ones, but small ones can be far off, and in four salts with nearly degenerate d orbitals Fe's Mössbauer splittings were mostly 1.6 to 3 times too large."}, "notes": ["The gradients are for atoms at rest. Vzz is the tensor's principal value of largest size. A coupling is the size of eQVzz/h, for the isotope's tabulated quadrupole moment Q (Stone, IAEA, INDC(NDS)-0833, 2021). A site's number counts its element's sites in the structure's order.", "The gradients are those of the magnetic state, whose order, uneven filling of the orbitals or slight distortion can give a site a gradient or an asymmetry that the structure's symmetry forbids. Where it makes a site's atoms differ, the largest is given. An NQR line leaves out the hyperfine field of that order, which would split it.", "The remaining notes are on the crystal's structure and ground state.", "In our tests on oxides, the gap in r²SCAN with a U missed measured ones by 0.5 eV on average, and was about as often too wide as too narrow.", "r²SCAN+U can choose the wrong magnetic order, or give one to a crystal that really has none."], "caution": "Some of these results are doubtful; see the notes after them.", "structure": {"cell": {"a": 5.284, "b": 7.711, "c": 6.525, "beta": 95.71}, "sites": [["Mn", "4a", 0, 0, 0], ["P", "4e", 0, 0.3463, 0.25], ["O", "8f", 0.0032, 0.2389, 0.0546], ["O", "8f", 0.2401, 0.4643, 0.2676]], "relaxed_in": "r²SCAN+U (U = 1.7 eV on Mn)", "starting_structure": "a calculated one from the Alexandria database"}, "values": {"sites": {"Mn": {"Vzz_1e21_V_per_m2": -1.99, "asymmetry": 0.25, "Vzz_axis": "at 14° to its shortest bond (to O)", "isotope": "55Mn", "quadrupole_coupling_size_MHz": 15.9, "highest_NQR_line_MHz": 4.71}, "P": {"Vzz_1e21_V_per_m2": 0.41, "asymmetry": 0.59}, "O1": {"Vzz_1e21_V_per_m2": 10.5, "asymmetry": 0.57, "isotope": "17O", "quadrupole_coupling_size_MHz": 6.53, "highest_NQR_line_MHz": 1.85}, "O2": {"Vzz_1e21_V_per_m2": 9.81, "asymmetry": 0.83, "isotope": "17O", "quadrupole_coupling_size_MHz": 6.07, "highest_NQR_line_MHz": 1.65}}}, "ground_state": {"method": "r²SCAN+U", "program": "dft", "energy_above_hull_meV_per_atom": 0, "magnetic_order": "ferromagnetic"}, "notes_on_the_results": {"notes": ["By Löwdin's projections, Mn's d orbitals hold 4.94 electrons, and dxy + dx²−y² − (dxz + dyz)/2 − dz² is +0.20, with z along the axis of Vzz. These counts move charge from anions to cations, so they compare only between sites with like neighbours, and to about 0.03 electron. A positive imbalance makes Vzz more positive, but uneven p orbitals, which aren't counted, often outweigh it.", "Where the asymmetry is near 1, Vzz's sign and axis say little.", "The remaining notes are on the crystal's structure and ground state.", "The gap depends on the magnetic order: on the k-points of the final runs in r²SCAN+U, an order with opposed spins at +5.0 meV per Mn has a gap about 0.4 eV wider than the given order's.", "The electrons with a U may settle in several states, and this is the lowest that a search found in this cell."]}, "run_times": {"this_property": ["r²SCAN+U single point with electric field gradients (12 atoms, 384 k-points, spin-polarised): 28 s on 16 vCPUs (AMD EPYC).", "r²SCAN+U single point (12 atoms, 384 k-points, spin-polarised): 23 s on 16 vCPUs (AMD EPYC).", "Together these used 14 vCPU-minutes."]}}